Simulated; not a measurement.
{"formula": "Ag5O2(PO4)2", "space_group": "P-1", "property": "refractive index and optical absorption", "method": {"name": "r²SCAN by independent particles, moved to HSE06's gap, without excitons, local fields, phonons or spin–orbit coupling", "program": "dft", "known_error": "We have no test on magnets, and in our tests on 54 other crystals with direct gaps over 1.2 eV, it missed the refractive index measured below the gap by 3% on average."}, "notes": ["The onsets share the error of HSE06's gap. We have no test on such magnets, and in our tests on 44 magnetic insulators of 3d metals HSE06 missed the measured gap by 0.7 eV on average.", "The remaining notes are on the crystal's structure and ground state.", "r²SCAN can choose the wrong magnetic order, or give one to a crystal that really has none."], "caution": "Some of these results are doubtful; see the notes after them.", "structure": {"cell": {"a": 5.294, "b": 5.854, "c": 7.965, "alpha": 98.49, "beta": 92.67, "gamma": 109.11}, "sites": [["Ag", "1a", 0, 0, 0], ["Ag", "2i", 0.0999, 0.2851, 0.6131], ["Ag", "2i", 0.3076, 0.6727, 0.0314], ["P", "2i", 0.4573, 0.1573, 0.2974], ["O", "2i", 0.0353, 0.4168, 0.8522], ["O", "2i", 0.1936, 0.0769, 0.3848], ["O", "2i", 0.323, 0.6469, 0.5797], ["O", "2i", 0.3858, 0.2602, 0.1359], ["O", "2i", 0.4525, 0.0636, 0.7651]], "relaxed_in": "r²SCAN", "starting_structure": "a calculated one from the Open Quantum Materials Database"}, "values": {"refractive_index_at_long_wavelengths": 2.94, "electronic_permittivity": 8.65, "refractive_index_at_589_nm": 2.39, "refractive_index_at_589_nm_by_polarisation": {"at 33° from c": 2.25, "at 35° from b": 1.92, "at 43° from a": 3.64}, "birefringence_at_long_wavelengths": 1.73, "birefringence_at_589_nm": 1.714, "abbe_number": null, "onset_of_direct_absorption_at_1_per_μm_eV": 1.52, "onset_above_band_gap_eV": 0.06, "onset_of_direct_absorption_at_10_per_μm_eV": 1.55, "direct_absorption_at_589_nm_per_μm": 34, "efficiency_of_an_ideal_solar_cell_0.5_μm_thick_by_direct_absorption_percent": 30.3}, "ground_state": {"method": "r²SCAN", "program": "dft", "energy_above_hull_meV_per_atom": 42, "magnetic_order": "antiferromagnetic"}, "notes_on_the_results": {"notes": ["Every transition is moved up by 1.15 eV, which makes the least direct gap 1.52 eV, as in HSE06. The band gap in HSE06 is 1.46 eV, and without phonons nothing is absorbed between the two.", "The transition across r²SCAN's least direct gap is weak: its Kane energy 2|p|²/m is 0.11 eV, as a mean over polarisations. No transition at that point up to 3.0 eV higher has a mean Kane energy of 1 eV. But absorption is strong just above that gap, so the transition across the least direct gap doesn't describe the edge.", "The polarisations' onsets lie close together: their spread, from where one reaches 1 per μm to where all do, is 0.07 eV.", "Up to 9 eV, the mean ε₂, smoothed, has peaks of 19 at 1.7 eV and 4.8 at 3.8 eV.", "Light of 589 nm lies above the direct gap, so the index there is the real part of a complex one, which we haven't tested and which can change fast with the wavelength. The mean index doesn't rise from 656 nm to 486, where it is 2.37 and 2.09, so it has no Abbe number.", "Sunlight (AM1.5G) offers 30.4 mA/cm² above the band gap of 1.46 eV, of which a film 500 nm thick on a mirror, with no reflection at its front, absorbs 28.3 by direct transitions. With only the radiative loss of a perfect absorber with that gap, a film's efficiency would be 30.3%. That is as uncertain as the absorption near the edge.", "The shift exceeds the gap that it corrects, so the strength of the absorption near the edge is uncertain. Where that absorption is strong, the index is uncertain too, even at long wavelengths. In a magnet one shift for all transitions is crude, and those within an ion's own shell, which colour many such crystals, are missing. Local fields, which are strong in a molecule or a molecular ion, would lower the index most along its bonds, and can halve the birefringence.", "The remaining notes are on the crystal's structure and ground state.", "In r²SCAN, a gap as narrow as this crystal's is often half the real one, or less."]}, "run_times": {"this_property": ["HSE06 single point with band energies (34 atoms, 18 k-points, bands at 7 k-points, spin-polarised): 78 s on 32 vCPUs (AMD EPYC).", "r²SCAN single point with independent-particle optics, 2 runs (34 atoms, 210 k-points, spin-polarised): 4.1 min (1 k-point for the optics, 39 empty bands) and 2.1 h (100 empty bands) on 16 vCPUs (AMD EPYC).", "Together these used 35 vCPU-hours."]}}